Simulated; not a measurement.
{"property": "capture of carriers at a defect's level", "host": "monoclinic HfO₂", "formula": "HfO2", "space_group": "P2_1/c", "defect": "W on a site of Hf next to Y on a site of Hf", "symbol": "W_Hf–Y_Hf", "level": "(-1/-2)", "series": ["Capture at the levels of W_Hf–Y_Hf in monoclinic HfO₂", "Capture at the (-1/-2) level of W_Hf in monoclinic HfO₂, alone and with a neighbouring defect", "Capture at the (-1/-2) level of Y_Hf in monoclinic HfO₂, alone and with a neighbouring defect"], "method": "Every value is calculated by DFT, and not measured, in our plane-wave PAW DFT code. Each is under its method's name: the screened hybrid HSE06; DD-r²SCAN, which is r²SCAN with a share of 1/ε∞ = 0.22 of unscreened exact exchange; the middle-range hybrid HISS; or plain r²SCAN, whose gap is too narrow. The cell has 144 sites, on r²SCAN's lattice, with one mean-value k-point and smooth cutoffs centred on 510 eV (HSE06 and HISS) and 540 eV (DD-r²SCAN and r²SCAN). Each charge's start came from a search of many sites, shapes and spins in r²SCAN and HSE06, on an earlier build. HSE06 relaxed those starts. To find two states that a downhill path joins, one charge's structure is then given the other charge and relaxed. Each method relaxed both states at those spins, and followed each along the line through the minima, with closed shells kept unpolarised. Lower electronic states were searched for at both minima's structures, and not at the other points. The points take a looser SCF tolerance than the default, which moved a test's energy by under 0.2 meV. Where the carrier leaves its orbital on the defect, the difference of the two curves is extended as a straight line. Levels have Kumagai and Oba's correction (Phys. Rev. B 89, 195205), and count from that method's own band edges. The ions beyond the cell are added, as a second vibration that a point charge displaces, to the relaxation energies, Huang–Rhys factors, light, barriers and cross-sections. Cross-sections follow Alkauskas, Yan and Van de Walle (Phys. Rev. B 90, 075202), on each method's anharmonic curves. All take HSE06's electron–phonon coupling with the bands within 26 meV of the edge, uncorrected for the cell's charge, and a point charge's Sommerfeld factor at HSE06's harmonic mean mass. That analysis is by our own code. There is no spin–orbit coupling, dispersion term, vibrational entropy or narrowing of the gap by vibrations.", "lab_check": {"result": "This kind missed most of the marks that were set before it was compared with measurements. Only its levels passed. The figures are HSE06's, mostly for Si, Ge and GaN, and no gate oxide or silicon nitride was checked.", "levels": "Passed in HSE06 and DD-r²SCAN, and missed in the other two. 55 of 57 were found, and missed by 0.13 eV on average (10% of the gap), and by up to 0.67. DD-r²SCAN's missed by 0.13, HISS's by 0.18 and r²SCAN's by 0.28. Differences within a host missed by 0.14 eV, which is 90% of their mean size, though those over 0.2 eV had the right sign in 93% of pairs. The only three in oxides (Ga₂O₃ and ZnO) were all about 0.4 eV too shallow (34 to 71% of their depth). HSE06's gaps of GaN and AlN are 8% too narrow, and the other hybrids' 5 to 16% too wide. Oxides' gaps may be further off.", "relaxation_energies": "Missed. 20 were too large by 0.17 eV on average (53% of the measured mean), as an offset and not a factor, and the other hybrids' were larger still. In GaN about 0.07 eV of that comes from how the measured ones are defined. Changes within a host were good to 28%, and those over 0.1 eV had the right sign in 96% of pairs. Ten phonon energies were 37% too low, largely as they leave out the ions beyond the cell.", "light": "Missed. All 16 energies were too low, by 0.45 eV on average (17%; DD-r²SCAN's missed by 12% and HISS's by 11%) and by up to 1.3 in ZnO, though changes over 0.2 eV within a host all had the right sign. Ten widths in GaN were within 11% on average, but their order was unreliable.", "cross_sections": "Missed badly. 30 of 44 got a value. The 16 that release under three times their relaxation energy were off by a median factor of 10, and by up to 10⁵. The other 14 were off by a median factor of about 6,000, and by up to 10¹⁰ or more, nearly all too low, as were all 7 at attractive centres.", "barriers": "Missed. The cross-sections' own had a value for only 11, which missed by 0.02 eV on average, or as much as their size. Of the 16 classical barriers on the curves, 8 were under 0.1 eV, and the rest were 0.12 to 2.3 eV. So a high barrier or a small cross-section here doesn't show that the real capture is slow."}, "known_error": "A random sample, of 69 levels of 25 defects, was repeated in HSE06 in a cell about twice as large, at one k-point. In gaps over 2 eV the levels moved by 0.3% of the gap on average, the relaxation energies by 1.5% of their mean and the barriers by 5% of theirs. In narrower gaps those were 1.3%, 7% and 27%, the last mostly in a few cases. Cross-sections typically moved under twofold, but at worst by over 10⁵ (in Ge). By the later, fuller set of those repeats, about one in nine distances between the minima, and one in seven Huang–Rhys factors, moved by 10% or more. Searching 26 crossings in all coordinates changed their barriers by about 20% of their mean, and lowered 5 by over 0.1 eV. In a small cell, VASP's HSE06 repeated 172 sums of the two relaxation energies to 0.3% of their mean in the wider gaps, and to 0.5% in the narrower. In one more it ended in another electronic state, and was 55% higher. A barrier that rests on an extended curve is rough. Searching 61 defects again, with three times the random moves, found a lower state at 7 of their 183 stable charges (4%).", "definitions": "Q is the mass-weighted distance along the straight line from the higher charge's minimum (x = 0) to the lower's (x = 1). A charge's relaxation energy is its energy at the other's structure above its own minimum. Its phonon energy is from the cell's curvature along Q about that minimum, and its Huang–Rhys factor counts the phonons in its relaxation. A barrier on the curves is the least classical energy at which the two states meet, with the carrier at its band's edge. Tunnelling or a crossing off the line can make a real activation energy far lower, and a repulsive centre's field adds to it. Marcus's is (released − λ)²/4λ, for the mean relaxation energy λ, where the two are within twofold. A capture is inverted if it releases more than the final charge's relaxation energy. Light's energies are vertical ones, between the level and that band's edge. They're given where they lie in the gap and both charges keep the carrier on the defect, and don't show that it glows. A width is at half height, for a Gaussian. It takes one vibration along the line for all those in the cell, and so is narrower than they would give wherever soft and stiff ones both take part. A cross-section is for direct capture by many phonons alone, into one final structure, and is the coefficient over √(3kT/m), with the density-of-states mass. It leaves out capture through excited or hydrogen-like states, other vibrations, Auger capture and light, so a real one can be far larger. The carrier is taken to be in its band, though many oxides trap holes by themselves. A host's atom between the sites, with an empty site beside it, has sometimes just swung aside by about 1 Å, with its bonds whole. A small v is a vacancy.", "notes_with_values_in_HSE06_unless_they_name_another_method": ["In this host HSE06 traps a hole with no defect, about 0.11 eV from its band's edge. So a defect binds one only by as much as its level is deeper than that.", "Some of these results are doubtful; see the notes after them."], "band_gap_eV": {"HSE06": 5.72, "DD-r²SCAN": 6.58, "HISS": 6.58, "r²SCAN": 4.59}, "level_above_valence_band_eV": {"HSE06": 5.18, "DD-r²SCAN": 5.55, "HISS": 5.76, "r²SCAN": 4.45}, "distance_between_the_minima_u½Å": {"HSE06": 3.74, "DD-r²SCAN": 3.73, "HISS": 3.68, "r²SCAN": 3.7}, "longest_move_of_an_atom_Å": {"HSE06": 0.32, "DD-r²SCAN": 0.32, "HISS": 0.33, "r²SCAN": 0.31}, "part_of_each_relaxation_energy_from_ions_beyond_the_cell_eV": 0.28, "states": [{"charge": -1, "net_spin_μB": 2, "structure_in_HSE06": "One Y lies on a 7-fold site of Hf, with 7 O at 2.16 to 2.36 Å. One W lies on a 7-fold site of Hf, with 7 O at 1.99 to 2.19 Å. Those two atoms are 3.31 Å apart.", "relaxation_energy_eV": {"HSE06": 1.42, "DD-r²SCAN": 1.46, "HISS": 1.5, "r²SCAN": 1.33}, "phonon_energy_meV": {"HSE06": 33, "DD-r²SCAN": 33, "HISS": 34, "r²SCAN": 31}, "Huang_Rhys_factor": {"HSE06": 38.0, "DD-r²SCAN": 39.0, "HISS": 39.0, "r²SCAN": 37.0}}, {"charge": -2, "net_spin_μB": 3, "structure_in_HSE06": "One Y lies on a 7-fold site of Hf, with 7 O at 2.16 to 2.34 Å. One W lies on a 7-fold site of Hf, with 7 O at 2.01 to 2.70 Å. Those two atoms are 3.16 Å apart.", "relaxation_is_a_rough_one_from_an_extended_curve_in": "HSE06 and r²SCAN", "relaxation_energy_eV": {"HSE06": 1.35, "DD-r²SCAN": 1.4, "HISS": 1.49, "r²SCAN": 1.17}, "phonon_energy_meV": {"HSE06": 25, "DD-r²SCAN": 26, "HISS": 27, "r²SCAN": 23}, "Huang_Rhys_factor": {"HSE06": 46.0, "DD-r²SCAN": 47.0, "HISS": 49.0, "r²SCAN": 41.0}}], "electron_capture": {"reaction": "W_Hf–Y_Hf(-1) + e⁻ → W_Hf–Y_Hf(-2)", "centre": "repulsive", "energy_released_eV": {"HSE06": 0.54, "DD-r²SCAN": 1.03, "HISS": 0.82, "r²SCAN": 0.13}, "barrier_rests_on_an_extended_curve_in": "r²SCAN", "barrier_on_the_curves_eV": {"DD-r²SCAN": 0.03, "HISS": 0.09}, "Marcus's_barrier_eV": {"HSE06": 0.13, "DD-r²SCAN": 0.03, "HISS": 0.08, "r²SCAN": 0.25}, "absorbed_light_that_frees_the_carrier_eV": {"HSE06": 1.96, "DD-r²SCAN": 2.49, "HISS": 2.32, "r²SCAN": 1.47}, "doubts_on_the_cross_section": "The coupling along the line is very weak, as it is where symmetry forbids it, so other vibrations, or a band just past the edge, may carry the capture.", "direct_multiphonon_cross_section_at_300_K_cm²": {"HSE06": 5.6e-22, "DD-r²SCAN": 3.8e-20, "HISS": 3.8e-21, "r²SCAN": 4.3e-24}, "its_range_among_the_hybrids_in_decades": 1.8, "in_HSE06": {"coupling_eV_per_u½Å": 0.0006, "coupling_taken_at": "W_Hf–Y_Hf(-2)", "Sommerfeld_factor_at_300_K": 0.009, "coefficient_at_300_K_cm³_per_s": 5.2e-15, "cross_section_cm²": {"150 K": 1.1e-23, "450 K": 3.5e-21}, "its_activation_energy_near_300_K_eV": 0.13}}, "hole_capture": {"reaction": "W_Hf–Y_Hf(-2) + h⁺ → W_Hf–Y_Hf(-1)", "centre": "attractive", "energy_released_eV": {"HSE06": 5.18, "DD-r²SCAN": 5.55, "HISS": 5.76, "r²SCAN": 4.45}, "barrier_rests_on_an_extended_curve_in": "HSE06, DD-r²SCAN, HISS and r²SCAN", "barrier_on_the_curves_eV": {"HSE06": "over 2.5", "DD-r²SCAN": "over 2.5", "HISS": "over 2.5"}, "Marcus's_barrier_eV": {"HSE06": "over 2.5", "DD-r²SCAN": "over 2.5", "HISS": "over 2.5", "r²SCAN": 2.05}, "emitted_light_eV": {"HSE06": 3.76, "DD-r²SCAN": 4.09, "HISS": 4.26, "r²SCAN": 3.12}, "its_width_at_0_K_eV": {"HSE06": 0.5, "DD-r²SCAN": 0.51, "HISS": 0.52, "r²SCAN": 0.49}, "doubts_on_the_cross_section": "In HSE06 the capture releases over three times its relaxation energy, where one vibration gives far too little, and other routes usually take over. The coupling along the line is very weak, as it is where symmetry forbids it, so other vibrations, or a band just past the edge, may carry the capture. An attractive centre often captures much faster through its hydrogen-like states.", "direct_multiphonon_cross_section_at_300_K_cm²": {"HSE06": "under 1e-24", "DD-r²SCAN": "under 1e-24", "HISS": "under 1e-24", "r²SCAN": "under 1e-24"}, "in_HSE06": {"coupling_eV_per_u½Å": 0.0023, "coupling_taken_at": "W_Hf–Y_Hf(-2)", "Sommerfeld_factor_at_300_K": 30.0}}, "agreement_between_methods": {"the_level_lies": {"in the gap's upper half": "HSE06, DD-r²SCAN, HISS and r²SCAN"}, "the_lower_barrier_on_the_curves_is": {"the electron's": "HSE06, DD-r²SCAN, HISS and r²SCAN"}, "the_electron's_capture_is": {"not inverted": "HSE06, DD-r²SCAN, HISS and r²SCAN"}, "the_hole's_capture_is": {"inverted": "HSE06, DD-r²SCAN, HISS and r²SCAN"}, "range_of_λ_among_the_hybrids_as_percent_of_its_mean": 8}, "atoms_in_HSE06": {"orbital_that_takes_the_carrier": "By Löwdin's projections at x = 0.5 and one k-point, which can make like atoms differ, it has 69% on W1 (mostly d) and 7% on O6 (mostly p), and 1% on the half of the atoms that is furthest from the defect.", "bonds_and_near_distances_that_change_most_Å_from_-1_to_-2": ["O6–W1 2.176 → 2.700", "Hf2–O6 2.243 → 2.133", "Hf1–O6 2.178 → 2.088", "Hf4–O6 2.155 → 2.073", "O1–Hf3 2.028 → 1.957", "O4–W1 2.158 → 2.228"], "columns": "atom | place at x = 0, in Å from the defect's middle | move to x = 1, in Å | moments at x = 0 and 1, in μB | Bader charges likewise", "nearest_atoms": ["Y1 | 1.25 -0.20 1.08 | 0.02 -0.02 0.00 | 0.01 0.03 | 2.26 2.25", "W1 | -1.25 0.20 -1.08 | 0.09 -0.10 0.15 | 1.51 2.26 | 2.49 2.05", "O1 | 0.41 -0.90 -0.93 | 0.15 -0.04 -0.01 | 0.05 0.08 | -1.32 -1.33", "O2 | -0.58 0.90 0.67 | 0.07 0.06 0.13 | 0.04 0.08 | -1.32 -1.34", "O3 | -0.03 1.69 -1.82 | -0.03 -0.01 0.00 | 0.06 0.06 | -1.32 -1.35", "O4 | -1.85 -1.28 -2.52 | -0.02 0.03 -0.01 | 0.04 0.05 | -1.38 -1.40", "O5 | 0.06 -1.83 1.83 | -0.01 0.01 0.01 | 0.00 0.00 | -1.37 -1.37", "O6 | -2.33 1.20 -2.68 | -0.16 0.18 -0.22 | 0.03 0.05 | -1.38 -1.39", "O7 | -2.86 1.30 -0.12 | -0.01 0.00 0.01 | 0.04 0.05 | -1.38 -1.40", "O8 | -2.27 -1.34 0.08 | -0.03 -0.06 0.04 | 0.03 0.06 | -1.38 -1.40", "O9 | 1.98 1.31 2.56 | -0.01 0.01 0.00 | 0.00 0.00 | -1.42 -1.42", "O10 | 2.87 -1.40 0.03 | 0.08 -0.02 0.01 | 0.00 0.00 | -1.42 -1.42", "O11 | 2.42 1.38 -0.15 | 0.00 0.00 0.00 | 0.00 0.00 | -1.41 -1.41", "O12 | 2.44 -1.32 2.77 | 0.00 0.00 0.00 | 0.00 0.00 | -1.42 -1.42", "Hf1 | -0.76 2.33 -3.68 | -0.03 -0.02 0.00 | 0.02 0.02 | 2.77 2.76", "Hf2 | -3.43 2.77 -1.52 | 0.02 -0.03 -0.02 | 0.01 0.02 | 2.77 2.77", "Hf3 | 1.67 -2.37 -1.54 | 0.05 -0.03 -0.01 | 0.02 0.05 | 2.75 2.73", "Hf4 | -2.98 -0.25 -4.13 | -0.01 0.04 0.00 | 0.01 0.01 | 2.77 2.76"]}, "curves_in_HSE06": {"columns": "x | Q in u½Å | the cell's energy in eV above its own minimum, of W_Hf–Y_Hf(-1) | of W_Hf–Y_Hf(-2). Brackets mark a point that the curve leaves out, as one charge's electrons are changing their state there or before it, and a dash one that wasn't obtained.", "points": ["-0.90 | -3.38 | 2.667 | (3.487)", "-0.72 | -2.69 | 1.456 | (2.288)", "-0.52 | -1.93 | 0.647 | (1.491)", "-0.31 | -1.17 | 0.206 | (1.061)", "0.00 | 0.00 | 0.000 | (0.869)", "0.25 | 0.94 | 0.096 | 0.591", "0.50 | 1.87 | 0.343 | 0.263", "0.75 | 2.81 | 0.697 | 0.065", "1.00 | 3.74 | 1.138 | 0.000", "1.36 | 5.11 | (1.909) | 0.136", "1.77 | 6.62 | – | 0.593", "2.19 | 8.19 | – | 1.393", "2.64 | 9.87 | – | 2.595"]}, "host_crystal": {"primitive_cell_Å": ["5.1136 0.0000 -0.0068", "0.0000 5.1816 0.0000", "-0.8647 0.0000 5.2237"], "supercell_matrix": [[-1, 2, -1], [1, 2, 1], [2, -1, -1]], "nearest_image_Å": 12.4, "means_over_directions_in_r²SCAN": {"optical_permittivity": 4.55, "static_permittivity": 17.6, "mean_longitudinal_optical_phonon_meV": 83}, "masses_of_one_band_and_valley_in_HSE06": {"electron": {"density_of_states": 1.6, "harmonic_mean": 1.3}, "hole": {"density_of_states": 3.1, "harmonic_mean": 2.7}}}, "notes_on_the_results": {"notes_with_values_in_HSE06_unless_they_name_another_method": ["In the search for starts this pair at -2 lay above its separated parts at every Fermi level, so there it isn't bound, and would last only while they can't move."]}, "run_times": ["HSE06 relaxation and search for lower electronic states in our DFT code, 3 runs (144 atoms): 32 to 42 s each on one H100.", "HSE06 in our DFT code: both charges' relaxations, the points of both curves, and the searches for lower electronic states (144 atoms): 307 s on one H100.", "HSE06 relaxation of the perfect supercell, and band edges in the primitive cell, in our DFT code (144 atoms): 19 s on one H200.", "HSE06 electron–phonon couplings with the band edges in our DFT code (144 atoms): 116 s on one H100.", "DD-r²SCAN in our DFT code: both charges' relaxations, the points of both curves, and the searches for lower electronic states (144 atoms): 424 s on one H100.", "DD-r²SCAN relaxation of the perfect supercell, and band edges in the primitive cell, in our DFT code (144 atoms): 17 s on one H200.", "HISS in our DFT code: both charges' relaxations, the points of both curves, and the searches for lower electronic states (144 atoms): 413 s on one H100.", "HISS relaxation of the perfect supercell, and band edges in the primitive cell, in our DFT code (144 atoms): 49 s on one H200.", "r²SCAN in our DFT code: both charges' relaxations, the points of both curves, and the searches for lower electronic states (144 atoms): 1,788 s on 32 vCPUs (AMD EPYC 9755).", "r²SCAN relaxation of the perfect supercell, and band edges in the primitive cell, in our DFT code (144 atoms): 20 s on 32 vCPUs (AMD EPYC)."]}